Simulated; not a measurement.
{"formula": "Sr2In5Sn4", "space_group": "C2/m", "property": "relaxed structure and formation energy", "method": {"name": "r²SCAN", "program": "dft", "known_error": "On alloys and other crystals with few anions or none in our tests, it missed measured formation enthalpies by 0.05 eV per atom and volumes by 1.5% on average. Its competing phases and elements may have used any of our builds. Put on one zero, their energies agreed within 0.13 meV per atom in nine of ten, but about one magnetic run in fifty ended in another state."}, "notes": ["A learned potential took the relaxation's first steps, and DFT finished it. No distortion of lower symmetry was looked for, except any that an order of spins or orbitals brings, so the crystal may be unstable against one.", "The values with spin–orbit coupling rest on a further run, with no atom moved. All the others leave it out.", "The hull is built from a list of measured and predicted phases of these elements, in the same method. Most of those were relaxed by a learned potential and then loosely by DFT, which in a few left the potential's cell as it was.", "The states at the Fermi level are averaged over about 0.1 eV.", "A label such as In1 counts that element's sites, in the structure's order.", "The formation energy is relative to fcc Sr (ferromagnetic in r²SCAN, unlike the real metal; the moments lower that metal by about 8 meV per Sr atom), tetragonal In and grey Sn.", "Our list of phases has no other structure of this formula, so none was compared.", "r²SCAN puts grey tin, the reference for Sn, about 0.1 eV per atom too far below white tin, the metal (against the real difference in Mehl et al., arXiv:2010.07168). So a metal's formation energy can be about 0.1 eV too high for each Sn atom, as our fit to measured intermetallics also finds, with a wide scatter. That changes its energy above the hull only where elemental Sn is a competing phase."], "values": {"formation_energy_eV_per_atom": -0.28, "energy_above_hull_meV_per_atom": 77, "cohesive_energy_eV_per_atom": 2.88, "band_gap_eV": 0.0, "states_at_fermi_level_per_eV_per_atom": 0.37, "unenhanced_sommerfeld_coefficient_mJ_per_K2_per_mol_of_atoms": 0.88, "density_g_per_cm3": 6.27, "volume_Å3_per_atom": 29.46, "magnetic_order": "none", "formation_energy_with_spin_orbit_eV_per_atom": -0.282, "band_gap_with_spin_orbit_eV": 0.0, "states_at_fermi_level_with_spin_orbit_per_eV_per_atom": 0.38, "dimensions_of_bonding": 3, "is_polar": false, "nearest_neighbours_Å": {"In–Sn": 2.95, "Sr–Sn": 3.36}, "neighbours": {"Sr": "6 Sn at 3.36 to 3.85 Å and 5 In (1 at 3.46, 2 at 3.49 and 2 at 3.78 Å) [1 more Sn at 4.49 Å]", "In1": "6 Sn (2 at 3.23 and 4 at 3.51 Å), 2 Sr at 3.46 Å and 4 In at 3.62 Å", "In2": "3 Sn (1 at 2.95 and 2 at 3.09 Å), 4 In (3 at 3.13 to 3.22 and 1 at 3.62 Å) and 2 Sr at 3.49 and 3.78 Å", "Sn1": "5 In (4 at 3.09 and 1 at 3.23 Å), 1 Sn at 3.30 Å and 3 Sr (2 at 3.42 and 1 at 3.85 Å)", "Sn2": "4 In (2 at 2.95 and 2 at 3.51 Å), 2 Sn at 2.98 and 3.30 Å and 3 Sr (1 at 3.36 and 2 at 3.79 Å) [1 more Sr at 4.49 Å]"}, "lowest_mixture_of_other_formulas": [{"formula": "SrIn4", "space_group": "I4/mmm", "share_of_atoms": 0.455, "formation_energy_eV_per_atom": -0.407, "structure_is_from": "the Materials Project"}, {"formula": "SrInSn", "space_group": "P6_3/mmc", "share_of_atoms": 0.273, "formation_energy_eV_per_atom": -0.633, "structure_is_by_analogy": true}, {"formula": "Sn", "share_of_atoms": 0.273}], "energy_above_that_mixture_meV_per_atom": 77}, "structure": {"cell": {"a": 12.931, "b": 6.351, "c": 8.496, "beta": 111.71}, "sites": [["Sr", "4i", 0.1942, 0, 0.8082], ["In", "2a", 0, 0, 0], ["In", "8j", 0.0891, 0.2464, 0.4138], ["Sn", "4i", 0.2481, 0, 0.2854], ["Sn", "4i", 0.4449, 0, 0.1258]], "relaxed_in": "r²SCAN", "before_relaxation": {"source": "a calculated one from the Alexandria database", "space_group": "C2/m", "cell": {"a": 12.903, "b": 6.45, "c": 8.541, "beta": 111.3}, "sites": [["Sr", "4i", 0.1941, 0, 0.8042], ["In", "2a", 0, 0, 0], ["In", "8j", 0.0904, 0.2465, 0.4117], ["Sn", "4i", 0.2499, 0, 0.2818], ["Sn", "4i", 0.4428, 0, 0.1246]]}}, "notes_on_the_results": {"notes": ["No moments survive from a start with parallel spins."]}, "run_times": {"relaxation_and_ground_state": ["The learned potential PET-MAD, first guess at the structure, which DFT may not use (11 atoms): 10 s on 4 vCPUs (Intel Xeon).", "r²SCAN single point, 2 runs (11 atoms): 13 s (120 k-points, light settings) and 23 s (30 k-points, spin-polarised) on 4 vCPUs (AMD EPYC).", "r²SCAN single point, 2 runs (11 atoms): 9 s (120 k-points, spin-polarised, light settings) and 12 s (288 k-points) on 16 vCPUs (AMD EPYC).", "r²SCAN relaxation (11 atoms, 135 k-points, 7 steps): 21 s on 16 vCPUs (AMD EPYC).", "r²SCAN single point with band energies (11 atoms, 144 k-points, bands at 236 k-points): 16 s on 16 vCPUs (AMD EPYC).", "r²SCAN single point with density of states (11 atoms, 60 k-points, 480-point k-mesh for the density of states): 14 s on 16 vCPUs (AMD EPYC).", "r²SCAN+SOC single point with density of states (11 atoms, 60 k-points, 480-point k-mesh for the density of states): 39 s on 16 vCPUs (AMD EPYC).", "Together these used 33 vCPU-minutes."]}}